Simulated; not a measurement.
{"property": "how strain changes a hop's barrier", "host": "polar orthorhombic HfO2", "formula": "HfO2", "defect": "an interstitial Si", "symbol": "Si_i", "method": "Plane-wave PAW DFT, in a supercell of 144 sites with one k-point away from Γ, Gaussian smearing of 0.01 eV and no symmetry, at 0 K and without vibrations, dispersion or spin–orbit coupling. The starts are the lowest form and the highest saddle of the lowest path for long-range travel that a search with elastic bands had found in r²SCAN, without strain and with an older build. r²SCAN relaxed the atoms to 0.005 eV/Å without strain, and to 0.01 at each strain of the series. The saddle, to twice those forces, came from a minimum-mode search that tested its curvature and order once but not its ends, and was mostly followed by relaxations across that mode and our own Newton steps along it. HSE06 and PBEsol each moved the atoms again, without strain. Each method has its own lattice and elastic constants, and its cutoff's middle is 570 eV in r²SCAN, 510 eV in HSE06 and 510 eV in PBEsol. Each relaxed cell was searched for lower electronic states. A strained one starts from the unstrained structure and magnetic order, so another form may come lower under strain. Dipoles come from the stress less the perfect supercell's, averaged over the defect's own symmetry.", "known_error": "This kind missed its check against measurements. The main methods missed five measured migration volumes, all small, by 93% of their mean size on average. Only one was in a host with a gap, germanium, where r²SCAN has the right sign but over twice the size. No saddle's anisotropy was checked. A migration volume can depend on the supercell's size, mostly in oxides and Ge. In r²SCAN a larger supercell changed 13 of 77 migration volumes by over 10% and 0.5 Å³, with a median of 19% among those. Ten of them were among the 32 in oxides, and two among the five in Ge.", "definitions": "Strain and stress are positive in tension. The conventional cell's a lies along x and its b in the plane of x and y, and tensors are listed as xx, yy, zz, yz, xz and xy. The elastic dipole is minus the formation energy's slope in the strain, with the atoms' chemical potentials fixed. The relaxation volume is that energy's slope in the pressure, where 1 Å³ is 6.24 meV/GPa. It's the crystal's change of volume at a fixed number of sites. An atom's listed neighbours are only its nearest, and may leave out bonds that are over about a tenth longer. The barrier is the saddle's energy over the lowest form's, which needn't lie beside it, and leaves out the defect's formation. The migration dipole is the saddle's less the mean over the lowest form's orientations, and a positive migration volume means that pressure raises the barrier. Under biaxial strain the crystal is a film on the named plane with a free face, and under uniaxial stress a bar along the named direction with free sides, both by linear elasticity.", "notes": ["Another path's top lay within 0.15 eV of this saddle, and could come lower under strain.", "This charge needn't be the stable one at a given Fermi level.", "The series changes the barrier by more than the margin at which the search met another saddle on this path and another form. No such rival was strained, so at the larger strains this needn't be the barrier to travel.", "Without strain, one such path runs only along one line, or any equivalent one, and the search found none as low that spreads further.", "At a biaxial strain of +2% in r²SCAN, the lowest form may have changed its form, as an atom moved 0.63 Å and its energy is 32 meV higher than the stresses account for.", "At a biaxial strain of +2% in r²SCAN, the saddle may have changed its form, as an atom moved 0.46 Å."], "host_crystal": {"space_group": "Pca2_1", "a_b_c_Å": {"r²SCAN": [5.246, 5.03, 5.059], "HSE06": [5.245, 5.034, 5.061], "PBEsol": [5.228, 5.018, 5.042]}, "volume_per_atom_Å3": {"r²SCAN": 11.12, "HSE06": 11.14, "PBEsol": 11.02}, "bulk_modulus_GPa": {"r²SCAN": 223, "HSE06": 222, "PBEsol": 222}, "elastic_constants_in_r²SCAN_GPa": {"C11": 391, "C12": 149, "C13": 112, "C22": 419, "C23": 134, "C33": 411, "C44": 98, "C55": 94, "C66": 138}, "band_gap_eV": {"r²SCAN": 4.94, "HSE06": 6.09, "PBEsol": 4.34}, "gap_under_pressure_meV_per_GPa": {"r²SCAN": 11.1, "HSE06": 8.8, "PBEsol": 11.4}}, "lowest_form": {"charge": 0, "net_spin_μB": 0, "structure_in_r²SCAN": {"point_group_within_0.1_Å": "1", "in_words": "One Si lies between the sites, with 2 O at 1.70 to 1.73 Å. The host's other largest moves are O by 0.47 Å, O by 0.40 Å, O by 0.35 Å and O by 0.31 Å.", "nearest_atoms_Å": ["Si 0.00 0.00 0.00", "O 0.98 0.92 -1.04", "O -0.85 -0.96 -1.16", "O -0.35 1.65 2.24", "O 1.66 -1.90 1.36"]}, "Bader_charges_and_volumes_in_r²SCAN": "Si +0.94 e and 10.1 Å³; the perfect host's Hf +2.74 e and 9.8 Å³; the perfect host's O -1.37 e and 11.8 Å³", "elastic_dipole_eV": {"r²SCAN": [16.1, 17.9, 20.3, 1.4, 0.2, -11.4], "HSE06": [15.7, 18.0, 20.4, 1.3, 0.3, -11.4], "PBEsol": [15.6, 17.2, 19.2, 1.4, 0.4, -10.4]}, "relaxation_volume_Å3": {"r²SCAN": 13.0, "HSE06": 13.0, "PBEsol": 12.5}}, "saddle": {"charge": 0, "net_spin_μB": 0, "structure_in_r²SCAN": {"point_group_within_0.1_Å": "1", "in_words": "One Si lies between the sites, with 2 O at 1.67 to 1.82 Å and 1 Hf at 2.42 Å. One O has 1 Si at 1.67 Å and 2 Hf at 2.01 to 2.14 Å, and lies 0.72 Å from a site of O, which in the perfect crystal has 3 neighbours at a mean 2.10 Å. The host's other largest moves are O by 0.64 Å, Hf by 0.48 Å and Hf by 0.39 Å.", "nearest_atoms_Å": ["O 0.65 0.44 0.30", "Si -0.65 -0.44 -0.30", "O -1.99 0.79 -0.29", "Hf -0.40 2.14 0.54", "Hf 2.32 -0.89 0.48", "O -1.23 -2.32 -1.27", "Hf -0.13 -0.98 -2.60"]}, "Bader_charges_and_volumes_in_r²SCAN": "Si +0.99 e and 11.1 Å³; O -1.53 e and 11.3 Å³", "elastic_dipole_eV": {"r²SCAN": [23.5, 34.6, 38.7, 4.6, 0.1, 3.4], "HSE06": [23.5, 34.3, 39.2, 4.8, 0.0, 3.5], "PBEsol": [23.2, 32.5, 39.2, 4.5, -1.0, 2.4]}, "relaxation_volume_Å3": {"r²SCAN": 23.1, "HSE06": 23.1, "PBEsol": 23.0}}, "hop": {"largest_moves_between_its_ends": "O by (-0.7, -0.8, 0.8) Å and O by (-0.5, 0.5, 1.0) Å", "barrier_eV": {"r²SCAN": 1.41, "HSE06": 1.36, "PBEsol": 1.54}, "migration_dipole_eV": {"r²SCAN": [7.4, 16.7, 18.4, 4.6, 0.1, 3.4], "HSE06": [7.8, 16.3, 18.8, 4.8, 0.0, 3.5], "PBEsol": [7.6, 15.3, 20.0, 4.5, -1.0, 2.4]}, "migration_volume_Å3": {"r²SCAN": 10.0, "HSE06": 10.1, "PBEsol": 10.4}, "slopes_of_the_barrier": {"meV_per_%_of_biaxial_strain": {"(0 0 1)": {"r²SCAN": -131, "HSE06": -132, "PBEsol": -100}}, "meV_per_%_of_strain_under_uniaxial_stress": {"[1 0 0]": {"r²SCAN": 8, "HSE06": 1, "PBEsol": 13}}}, "classical_rates_with_an_assumed_prefactor_of_1e13_per_s": {"at_400_°C": {"log10_of_hops_per_s": {"r²SCAN": 2.4, "HSE06": 2.8, "PBEsol": 1.4}, "factor_at_1_GPa_of_pressure": {"r²SCAN": 0.34, "HSE06": 0.34, "PBEsol": 0.33}, "range_of_the_methods_in_decades": 1.4}}}, "agreement_of_the_methods": "Each of the defect's volumes and slopes has 3 methods. Of the 5 that aren't close to zero, they agree on every sign, and their range is a median 4% of the largest size.", "series_in_r²SCAN": {"hydrostatic_pressure": {"volume_change_%": [-1.5, 0.0, 1.5], "pressure_GPa": [3.49, 0.0, -3.19], "lowest_form": {"change_in_formation_energy_meV": [273, 0, -269], "mean_distance_from_Si_to_its_2_nearest_O_Å": [1.714, 1.715, 1.717]}, "saddle": {"change_in_formation_energy_meV": [488, 0, -472], "mean_distance_from_Si_to_its_2_nearest_O_Å": [1.743, 1.745, 1.748]}, "barrier_eV": [1.627, 1.412, 1.209]}, "biaxial_strain_on_(0 0 1)": {"strain_%": [-2.0, -1.0, 0.0, 1.0, 2.0], "stress_GPa": [-10.48, -5.03, 0.0, 4.53, 8.4], "volume_change_per_unit_strain": 1.4, "lowest_form": {"change_in_formation_energy_meV": [430, 217, 0, -219, -546], "mean_distance_from_Si_to_its_2_nearest_O_Å": [1.714, 1.715, 1.715, 1.717, 1.775]}, "saddle": {"change_in_formation_energy_meV": [608, 326, 0, -374, -821], "mean_distance_from_Si_to_its_2_nearest_O_Å": [1.748, 1.746, 1.745, 1.744, 1.747]}, "barrier_eV": [1.589, 1.521, 1.412, 1.256, 1.137]}, "uniaxial_stress_along_[1 0 0]": {"strain_%": [-1.0, 0.0, 1.0], "stress_GPa": [-3.38, 0.0, 3.15], "volume_change_per_unit_strain": 0.52, "lowest_form": {"change_in_formation_energy_meV": [70, 0, -72], "mean_distance_from_Si_to_its_2_nearest_O_Å": [1.714, 1.715, 1.716]}, "saddle": {"change_in_formation_energy_meV": [59, 0, -68], "mean_distance_from_Si_to_its_2_nearest_O_Å": [1.74, 1.745, 1.749]}, "barrier_eV": [1.401, 1.412, 1.416]}}, "run_times": ["r²SCAN relaxation and search for lower states of the perfect supercell, in the DFT code (144 atoms): 171 s on 16 vCPUs (AMD EPYC).", "r²SCAN relaxation and search for lower states, in the DFT code (145 atoms): 360 s on 16 vCPUs (Intel Xeon).", "r²SCAN relaxations and searches for lower states under strain of the perfect supercell, in the DFT code, 3 runs (144 atoms): 252 to 462 s each on 16 vCPUs (AMD EPYC).", "r²SCAN relaxations and searches for lower states under strain, in the DFT code (145 atoms): 3,938 s on 16 vCPUs (Intel Xeon).", "r²SCAN saddle search and search for lower states, in the DFT code (145 atoms): 879 s on 16 vCPUs (AMD EPYC).", "r²SCAN saddle searches and searches for lower states under strain, in the DFT code (145 atoms): 3,481 s on 16 vCPUs (AMD EPYC).", "HSE06 relaxation and search for lower states of the perfect supercell, in the DFT code (144 atoms): 43 s on one H200.", "HSE06 relaxation and search for lower states, in the DFT code (145 atoms): 42 s on one H200.", "HSE06 saddle search and search for lower states, in the DFT code (145 atoms): 52 s on one H200.", "PBEsol relaxation and search for lower states of the perfect supercell, in the DFT code (144 atoms): 105 s on 8 vCPUs (AMD EPYC).", "PBEsol relaxation and search for lower states, in the DFT code (145 atoms): 163 s on 8 vCPUs (AMD EPYC).", "PBEsol saddle search and search for lower states, in the DFT code (145 atoms): 836 s on 8 vCPUs (AMD EPYC)."]}